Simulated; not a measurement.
{"formula": "HfTi2B6", "space_group": "P6/mmm", "property": "orbital make-up of the electronic states", "method": {"name": "r²SCAN, with Löwdin's projections of the states", "program": "our DFT code", "known_error": "In our tests on 61 crystals, our DFT code and VASP agreed within 0.05 eV on a centre and 1 point on a share nine times in ten, but another choice of orbitals often changes a share by 10 to 60% of itself, and typically moves a centre by 0.1 eV, or by 0.3 for an early metal's d and 0.7 for a metal's p."}, "notes": ["Our DFT code projects the states on free atoms' orbitals, made orthogonal by Löwdin's method, and our own script averages over energy, so counts and shares are approximate.", "A shell's centre is the mean energy of the middle 80% of its filled states, over all its element's atoms, and its marks are the means around their 10% and 90% points. Its count includes its share of the bonds, so a formally empty shell has one too.", "Energies are from the Fermi level, and states are counted down to −17 eV. A shell may have gaps between its marks, so its centre is a mean and needn't be a level. Weight in a distant band can pull a mark far out, and the centre too.", "Densities of states are of both spins, and are converged to about 5%, except beside narrow peaks and in dips. Those at the Fermi level are averaged over about 0.1 eV, so beside a steep edge they take in its tail.", "The rest of the states lies in shells that aren't named, such as most elements' outer s, or in no orbital, as between the atoms. Most metals' empty p shells aren't projected on, so their neighbours' counts and shares take in part of that weight.", "These states are calculated without spin–orbit coupling, which would split Hf 5d."], "values": {"filled_shells": {"Hf 5d": {"electrons_per_atom": 3.1, "centre_eV": -4.46, "lower_mark_eV": -10.3, "upper_mark_eV": -1.4}, "Ti 3d": {"electrons_per_atom": 2.8, "centre_eV": -3.19, "lower_mark_eV": -7.9, "upper_mark_eV": -1.0}, "B 2p": {"electrons_per_atom": 2.6, "centre_eV": -5.29, "lower_mark_eV": -10.0, "upper_mark_eV": -2.7}}, "states_at_the_fermi_level_per_eV_per_atom": 0.11, "mean_states_per_eV_per_atom_in_ranges_from_the_fermi_level": {"−1.5 to 0 eV": 0.14, "−0.3 to 0 eV": 0.073, "0 to 0.3 eV": 0.16, "0 to 1.5 eV": 0.31}, "shares_at_the_fermi_level_percent": {"Ti 3d": 64, "B 2p": 18, "Hf 5d": 16, "the rest": 2}, "states_at_the_fermi_level_per_eV_per_atom_of_its_element": {"Hf 5d": 0.16, "Ti 3d": 0.32, "B 2p": 0.03}}, "structure": {"cell": {"a": 5.307, "c": 3.326}, "sites": [["Hf", "1a", 0, 0, 0], ["Ti", "2c", "1/3", "2/3", 0], ["B", "6k", 0.3371, 0, 0.5]], "relaxed_in": "r²SCAN", "starting_structure": "a calculated one from the Alexandria database"}, "ground_state": {"method": "r²SCAN", "program": "our DFT code", "energy_above_hull_meV_per_atom": 23, "magnetic_order": "none"}, "notes_on_the_results": {"notes": ["Within 1.5 eV of the Fermi level the density of states, per eV and atom and averaged over about 0.1 eV, is highest (0.51) at +1.20 eV. Within 1.5 eV of the Fermi level it is lowest (0.058) at −0.30 eV."]}, "run_times": {"this_property": ["Our DFT code, r²SCAN single point with density of states (9 atoms, 704 k-points, 3,920-point k-mesh for the density of states): 25 s on 4 vCPUs (AMD EPYC)."]}}